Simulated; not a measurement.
{"formula": "YSbS3", "space_group": "P2_1/m", "property": "point defect", "of": {"defect": "Zr on Y's site"}, "method": {"name": "HSE06 supercell at one k-point, with the atoms held where r²SCAN+rVV10 left them after a search in PBEsol, and corrected for its size", "program": "VASP 6.6.1, with our DFT code for the band gap and the permittivities, and pydefect 0.10.1 for the correction"}, "notes": ["Charges from +1 to −1 were calculated, in a supercell of 50 atoms whose images lie 11.0 Å apart. There, at one mean-value k-point, away from Γ, VASP relaxed eleven defect structures with PBEsol, and then, with r²SCAN+rVV10, the best at each charge that the defect held. A relaxation stops, often at its first step in the second functional, once it is predicted to gain under 4 meV more in the first or 8 meV in the second, and that gain is counted. One that runs out of steps may have up to 50 meV left. The size correction (after Kumagai and Oba) uses a static permittivity of 14 to 41 by axis.", "Only the nearest neighbours are listed, so longer bonds may be left out.", "A shallow level's depth isn't the hybrid's own, since the model takes its mass and permittivity from the study in r²SCAN.", "The remaining notes are on the crystal's structure and ground state.", "Without spin–orbit coupling, a narrow gap in r²SCAN+rVV10 of a compound of Sb, Te, Hg or Tl can be too wide as well as too narrow."], "caution": "Some of these results are doubtful; see the notes after them.", "values": {"host_band_gap_eV": 1.38, "stable_charges": [1, 0], "transition_levels": [{"charges": "+1/0", "above_valence_band_eV": 1.36, "below_conduction_band_eV": 0.02, "kind": "shallow donor"}]}, "structure": {"cell": {"a": 7.529, "b": 3.992, "c": 7.664, "beta": 94.54}, "sites": [["Y", "2e", 0.0853, 0.25, 0.241], ["Sb", "2e", 0.4096, 0.25, 0.8234], ["S", "2e", 0.1298, 0.25, 0.6258], ["S", "2e", 0.462, 0.25, 0.3345], ["S", "2e", 0.8115, 0.25, 0.9727]], "relaxed_in": "r²SCAN+rVV10", "starting_structure": "a calculated one from the Alexandria database"}, "ground_state": {"method": "r²SCAN+rVV10", "program": "our DFT code", "energy_above_hull_meV_per_atom": 32, "magnetic_order": "none"}, "notes_on_the_results": {"notes": ["VASP then ran HSE06 on three of the defect's structures and on the perfect cell, with the atoms held. Those are the states that were stable in r²SCAN or might become so, with any other spin that lay lowest in PBEsol but that neither of the two could hold, and the hybrid hasn't tested any other charge. The valence-band top is the perfect cell's highest level, moved by r²SCAN's step from its k-point to the true top, and the gap of 1.4 eV is HSE06's by our DFT code. These values leave out spin–orbit coupling, which narrows the ground state's gap by 0.02 eV.", "As the Fermi level rises through the gap, the defect's charge goes from +1 to 0. (+1/0) is shallow: no deeper state of its electron was found, and a hydrogen-like model with a calculated band mass of 0.8 free-electron masses binds it by roughly 0.018 eV. No negative state was found to be stable in the gap (though the crossing (+1/−1) lies only 0.06 eV inside the conduction band).", "Counting from the valence-band top, the study from r²SCAN+rVV10's energies, in the same gap, has (+1/0) shallow, about 0.018 eV from the conduction-band bottom by a hydrogen-like model.", "At a charge of +1, it has 7 S at 2.57 to 2.84 Å, where Y had 7 S at 2.73 to 2.94 Å.", "In HSE06 some of the charge is in a band at a charge of 0, so that state is left out.", "Where Zr has a partly filled d or f shell, its levels are less sure, since its structures and spins come from semilocal functionals, and a hybrid too can misplace such a shell. At a charge of −1 the extra electrons spread widely from each of the search's usual starting structures that settled in PBEsol, whose conduction band lies too low. So four distorted starting structures were relaxed again at a k-point where that band lies 0.19 eV higher. The lowest structure that kept those electrons localised was relaxed in r²SCAN+rVV10 at the usual k-point, and kept them there too.", "These further numbers aren't settled. A state at a charge of 0 isn't counted, since some of the charge is in a band. If it is counted, then by HSE06's own states, at +1, 0 and −1, (+1/0) lies 0.07 eV inside the conduction band. The energy of so spread an electron depends on the cell. At its one k-point, the perfect crystal's lowest empty level lies 0.41 eV above the conduction-band bottom, and the electron gains up to 0.11 eV by exchange with itself.", "The remaining notes are on the crystal's structure and ground state.", "The crystal's relaxation moved far from the starting structure.", "The crystal's strongest bonds, judged by their lengths, formed layers before its relaxation, and now form a three-dimensional network."], "on_the_method": {"known_error": "Twenty donors' levels were 0.13 eV from measured ones on average, but the eight deeper than 0.1 eV were 0.3 off and the worst 1.2."}}, "run_times": {"this_property": ["Our DFT code, r²SCAN single point, 2 runs (10 atoms): 9 s (40 k-points) and 15 s (168 k-points) on 4 vCPUs (AMD EPYC).", "Our DFT code, r²SCAN single point with band energies (10 atoms, 40 k-points, bands at 93 k-points): 6 s on 16 vCPUs (AMD EPYC).", "Our DFT code, r²SCAN single point with band energies (10 atoms, 40 k-points, bands at 11 k-points): 7 s on 4 vCPUs (AMD EPYC).", "Our DFT code, HSE06 single point with band energies (10 atoms, 72 k-points, bands at 1 k-point): 77 s on 16 vCPUs (Intel Xeon).", "Our DFT code, r²SCAN single point with band energies (10 atoms, 96 k-points, bands at 4 k-points): 10 s on 4 vCPUs (Intel Xeon).", "Our DFT code, r²SCAN DFPT Γ-point phonons, permittivity and Born charges with their ground state (10 atoms, 90 k-points, further k-points of its own for the field's response): 66 s on 16 vCPUs (Intel Xeon).", "pydefect, finite-size charge corrections, 14 runs: 2 to 3 s each on 4 vCPUs, summing to 31 s.", "Its runs, timed or not, include those on the perfect crystal, and the semilocal search for the defect's structures."]}}